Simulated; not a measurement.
{"formula": "SrCa2Si6", "space_group": "C2/m", "property": "plasma frequency and Fermi velocity", "method": {"name": "r²SCAN", "program": "The DFT code and BoltzTraP2 26.3.1", "known_error": "In our tests on 28 metals, its plasma frequencies missed the measured ones by 13% in the median and were mostly too high, most of all in the magnets Fe and FeSn, at 1.7 and 2.6 times the measured."}, "notes": ["BoltzTraP2 interpolated the bands from 295 irreducible k-points. The sums over the Fermi surface are at 300 K, without spin–orbit coupling. The plasma frequency is Drude's, unscreened. All electrons are taken to have one mean free path λ, which isn't calculated. Correlations that make electrons heavier are left out."], "values": {"plasma_frequency_eV": 2.94, "rms_fermi_velocity_1e5_m_per_s": 6.77, "resistivity_times_mean_free_path_1e-16_ohm_m2": 40.1, "lowest_plasma_frequency_eV": 2.36, "highest_plasma_frequency_eV": 3.19, "resistivity_times_mean_free_path_along_best_axis_1e-16_ohm_m2": 34.2, "resistivity_times_mean_free_path_along_worst_axis_1e-16_ohm_m2": 60.9}, "structure": {"cell": {"a": 12.103, "b": 3.92, "c": 8.4, "beta": 92.46}, "sites": [["Sr", "2a", 0, 0, 0], ["Ca", "4i", 0.3295, 0, 0.6673], ["Si", "4i", 0.0855, 0, 0.5769], ["Si", "4i", 0.2539, 0, 0.084], ["Si", "4i", 0.4171, 0, 0.2586]], "relaxed_in": "r²SCAN", "starting_structure": "a calculated one from the Materials Project"}, "ground_state": {"method": "r²SCAN", "program": "dft", "energy_above_hull_meV_per_atom": 18, "magnetic_order": "none"}, "notes_on_the_results": {"notes": ["The plasma frequency is 3.19 eV at 24° from [101], 3.17 along b and 2.36 at 3° from [10−1], with a root mean square of 2.94. On their own k-mesh, these sums have 0.16 states per eV and atom at the Fermi level.", "The resistivity times λ is 34.2 × 10⁻¹⁶ Ω m² along b, 34.4 at 25° from [101] and 60.9 at 4° from [10−1], with a harmonic mean of 40.1."]}, "run_times": {"this_property": ["r²SCAN single point with band energies, 3 runs (9 atoms, 240 k-points): from 6 s (bands at 112 k-points) to 8 s (bands at 295 k-points) on 16 vCPUs (AMD EPYC), summing to 21 s.", "BoltzTraP2, band interpolation and Boltzmann transport, 2 runs (9 atoms, 4 bands): 5 s (112 irreducible k-points) and 7 s (295 irreducible k-points) on 4 vCPUs (AMD EPYC).", "Together these used 6.4 vCPU-minutes."]}}